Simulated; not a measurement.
{"formula": "TiNbMn2", "space_group": "P4/mmm", "property": "magnetic ground state among collinear orders", "method": {"name": "r²SCAN", "program": "dft", "known_error": "On metals of V to Ni other than oxides and halides in our tests, it told rightly whether a magnet has a net moment or is an antiferromagnet in 82 of 96, made strong magnets' net moments 14% too large on average, and gave moments to 13 of 22 that have no magnetic order. Its competing phases and elements may have used any of our builds. Put on one zero, their energies agreed within 0.13 meV per atom in nine of ten, but about one magnetic run in fifty ended in another state."}, "notes": ["The moments are spins alone, and a site's is that within a sphere whose radius is about 0.4 of its atom's shortest bond.", "Moments that are too large can reverse the polarisation's sign, as they do in iron.", "In our tests r²SCAN made most magnetic metals' net moments too large, a few by over half. A weak moment can be several times too large, and even a large one may not be real."], "caution": "Some of these results are doubtful; see the notes after them.", "values": {"magnetic_order": "ferrimagnetic", "kind_of_order_is_decided_in_this_method": true, "net_moment_μB_per_formula_unit": 0.61, "magnetisation_T": 0.13, "site_moments_μB": {"Ti": -0.42, "Nb": -0.35, "Mn": 0.84}, "spin_polarisation_at_fermi_level_percent": -45, "list_of_orders": [{"order": "the ground state's order (spins opposed in all of the Mn–Ti pairs at 2.61 Å and all of the Mn–Nb pairs at 2.62 Å)", "energy_meV_per_magnetic_atom": 0}, {"order": "spins opposed in all of the Mn–Nb pairs at 2.62 Å (no moment on Ti, 0.2 μB on Nb and 0.6 μB on Mn)", "energy_meV_per_magnetic_atom": 22}, {"order": "no moments", "energy_meV_per_magnetic_atom": 27}]}, "structure": {"cell": {"a": 3.02, "c": 6.022}, "sites": [["Ti", "1a", 0, 0, 0], ["Nb", "1b", 0, 0, 0.5], ["Mn", "2h", 0.5, 0.5, 0.2487]], "relaxed_in": "r²SCAN", "starting_structure": "a calculated one from the Open Quantum Materials Database"}, "ground_state": {"method": "r²SCAN", "program": "dft", "energy_above_hull_meV_per_atom": 50}, "notes_on_the_results": {"notes": ["By their coarse meshes of k-points, the list's energies can be several meV off.", "The polarisation is averaged over about 0.1 eV, and is negative since it favours the minority spin.", "Another structure of this formula, one built by analogy with a form of TiTaMn₂, in space group Fm-3m, lies 14 meV per atom below the crystal.", "Spins are opposed in all of the Mn–Ti pairs at 2.61 Å and in none of the Mn–Mn pairs at 3.00 Å.", "This is the lowest state found from 26 collinear starts. The list's distances and energies, per Ti or Mn atom, are from rougher runs with fewer k-points, on the structure relaxed from parallel spins. Some spins of a parallel start turned over by themselves, so there is no relaxed parallel state to compare with."]}}